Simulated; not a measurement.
{"material": "amorphous Al₀.₅Si₀.₅O₁.₀₇N₀.₄₆ on 4H-SiC", "family": "amorphous insulators on GaN and silicon carbide", "design": {"channel": "4H-SiC", "host": "Al", "guest": "Si", "share": 0.5, "nitrogen": 0.3}, "what": "one periodic stack of amorphous Al₀.₅Si₀.₅O₁.₀₇N₀.₄₆ and 4H-SiC(0001), with two interfaces", "formula": "Al24C120H24N26O57Si144", "method": "Quenched from the melt with the learned potential PET-MAD, and partly relaxed in r²SCAN with the channel's inner planes held. The barriers use this stack's line-up, HSE06 edges for the channel, and dielectric-dependent PBE0 edges for the vibrating glass. The channel is two mirrored halves, whose backs are capped with hydrogen and face each other across a gap.", "check_against_measurements": {"summary": "Barriers for holes were compared with 18 photoemission values from three groups, mostly of simple oxides on GaN. A change of insulator within one group's values was 0.63 eV off, against 1.03 eV for predicting no change, but among the metal oxides alone it was hardly better than predicting no change. Barriers for electrons failed the same check (1.6 eV off, no better than no change), and oxynitrides, the interface's own dipole and the other properties are unchecked.", "properties": {"barrier for holes": {"bar": "missed, with an error in a change of 0.63 eV, where 0.5 was allowed and predicting no change gives 1.03", "least_change_taken_as_resolved": "0.65 eV"}}, "failed": {"barrier for electrons": "an error in a change of 1.63 eV, against a bar of 0.50 and 1.60 for predicting no change"}}, "known_limit": "Against 12 measured cases on GaN and SiC, ten of this method's conduction edges were within about 0.8 eV, as often high as low. MgO's was about 3 eV too low, and that of an oxide of Al and Ti 1.5 eV too high. So a change in the barrier for electrons between insulators was no better than predicting none.", "caveats": ["By our own rule, a cell is partly crystallised if its cations' strongest Bragg peak is over half a perfect crystal's. Glassy ones have 0.15 to 0.4 of it, and some lie between.", "The hybrid's gaps of these glasses can miss those of real films by about 2 eV either way. Silica's is 9.9 eV against a measured 8.9 (Afanas'ev and Stesmans, 2000), and MgO's barriers on GaN are 2.3 eV for holes and 0.1 for electrons, against a measured 1.2 and 2.8 (Supardan and colleagues, 2019)."], "against_photoemission": "This very pair wasn't compared. In the check's Al₂O₃ on 4H-SiC, the insulator's conduction edge over the channel's valence edge is 0.82 eV below one group's measured value, and the barrier for holes is 0.71 eV above one group's measured value. In the check's Al₂Hf₂O₇ on 4H-SiC, the insulator's conduction edge over the channel's valence edge is 0.24 eV below one group's measured value, and the barrier for holes is 1.01 eV above one group's measured value. In the check's SiO₂ on 4H-SiC, the insulator's conduction edge over the channel's valence edge is 0.13 eV above one group's measured value, and the barrier for holes is 0.88 eV above one group's measured value. Nitrogen moves the valence edge, and this design may miss by another amount.", "quench_ps": 13.8, "partly_crystallised": false, "strongest_bragg_peak_of_the_cations": 0.328, "barriers_ev": {"electrons": 1.245, "holes": 2.035}, "r2scan_gap_at_one_k_point_ev": 2.46, "largest_force_left_ev_angstrom": 0.076, "structure_from_learned_potential": {"lattice_angstrom": [[9.228, 5.328, 0.0], [-9.228, 5.328, 0.0], [0.0, 0.0, 46.62]], "sites_fractional": [["Si", 0.9957, 0.4991, 0.5872], ["Si", 0.1587, 0.8371, 0.5901], ["Si", 0.9931, 0.0, 0.5874], ["Si", 0.1637, 0.3325, 0.5886], ["Si", 0.3279, 0.6625, 0.5868], ["Si", 0.3343, 0.1611, 0.588], ["Si", 0.493, 0.4912, 0.5885], ["Si", 0.6562, 0.8286, 0.5896], ["Si", 0.4975, 0.9964, 0.5863], ["Si", 0.6684, 0.3304, 0.5887], ["Si", 0.8294, 0.664, 0.5885], ["Si", 0.8264, 0.1592, 0.5849], ["C", 0.1624, 0.6685, 0.5753], ["C", 0.3296, 0.9951, 0.5747], ["C", 0.1669, 0.1657, 0.5749], ["C", 0.33, 0.4962, 0.5739], ["C", 0.4942, 0.8296, 0.5737], ["C", 0.5001, 0.3291, 0.5751], ["C", 0.6608, 0.6627, 0.5762], ["C", 0.8244, 0.9926, 0.5734], ["C", 0.663, 0.1648, 0.5733], ["C", 0.8292, 0.4983, 0.5742], ["C", 0.9929, 0.8315, 0.5746], ["C", 0.9957, 0.33, 0.5745], ["Si", 0.166, 0.6677, 0.5343], ["Si", 0.3321, 0.9987, 0.5339], ["Si", 0.1673, 0.167, 0.5342], ["Si", 0.3329, 0.4989, 0.5338], ["Si", 0.4992, 0.8326, 0.5336], ["Si", 0.5001, 0.3327, 0.5342], ["Si", 0.6658, 0.6664, 0.5346], ["Si", 0.8314, 0.9979, 0.5335], ["Si", 0.666, 0.1669, 0.5332], ["Si", 0.8323, 0.4997, 0.5338], ["Si", 0.9986, 0.8327, 0.5341], ["Si", 0.9998, 0.3329, 0.5338], ["C", 0.1667, 0.5, 0.5204], ["C", 0.3333, 0.8333, 0.5204], ["C", 0.1667, 1.0, 0.5204], ["C", 0.3333, 0.3333, 0.5204], ["C", 0.5, 0.6667, 0.5204], ["C", 0.5, 0.1667, 0.5204], ["C", 0.6667, 0.5, 0.5204], ["C", 0.8333, 0.8333, 0.5204], ["C", 0.6667, 1.0, 0.5204], ["C", 0.8333, 0.3333, 0.5204], ["C", 0.0, 0.6667, 0.5204], ["C", 0.0, 0.1667, 0.5204], ["Si", 0.1667, 0.5, 0.4798], ["Si", 0.3333, 0.8333, 0.4798], ["Si", 0.1667, 1.0, 0.4798], ["Si", 0.3333, 0.3333, 0.4798], ["Si", 0.5, 0.6667, 0.4798], ["Si", 0.5, 0.1667, 0.4798], ["Si", 0.6667, 0.5, 0.4798], ["Si", 0.8333, 0.8333, 0.4798], ["Si", 0.6667, 1.0, 0.4798], ["Si", 0.8333, 0.3333, 0.4798], ["Si", 0.0, 0.6667, 0.4798], ["Si", 0.0, 0.1667, 0.4798], ["C", 0.1667, 0.6667, 0.4663], ["C", 0.3333, 0.0, 0.4663], ["C", 0.1667, 0.1667, 0.4663], ["C", 0.3333, 0.5, 0.4663], ["C", 0.5, 0.8333, 0.4663], ["C", 0.5, 0.3333, 0.4663], ["C", 0.6667, 0.6667, 0.4663], ["C", 0.8333, 0.0, 0.4663], ["C", 0.6667, 0.1667, 0.4663], ["C", 0.8333, 0.5, 0.4663], ["C", 0.0, 0.8333, 0.4663], ["C", 0.0, 0.3333, 0.4663], ["Si", 0.1667, 0.6667, 0.4258], ["Si", 0.3333, 0.0, 0.4258], ["Si", 0.1667, 0.1667, 0.4258], ["Si", 0.3333, 0.5, 0.4258], ["Si", 0.5, 0.8333, 0.4258], ["Si", 0.5, 0.3333, 0.4258], ["Si", 0.6667, 0.6667, 0.4258], ["Si", 0.8333, 0.0, 0.4258], ["Si", 0.6667, 0.1667, 0.4258], ["Si", 0.8333, 0.5, 0.4258], ["Si", 0.0, 0.8333, 0.4258], ["Si", 0.0, 0.3333, 0.4258], ["C", 1.0, 0.5, 0.4124], ["C", 0.1667, 0.8333, 0.4124], ["C", 0.0, 0.0, 0.4124], ["C", 0.1667, 0.3333, 0.4124], ["C", 0.3333, 0.6667, 0.4124], ["C", 0.3333, 0.1667, 0.4124], ["C", 0.5, 0.5, 0.4124], ["C", 0.6667, 0.8333, 0.4124], ["C", 0.5, 1.0, 0.4124], ["C", 0.6667, 0.3333, 0.4124], ["C", 0.8333, 0.6667, 0.4124], ["C", 0.8333, 0.1667, 0.4124], ["Si", 1.0, 0.5, 0.3718], ["Si", 0.1667, 0.8333, 0.3718], ["Si", 0.0, 0.0, 0.3718], ["Si", 0.1667, 0.3333, 0.3718], ["Si", 0.3333, 0.6667, 0.3718], ["Si", 0.3333, 0.1667, 0.3718], ["Si", 0.5, 0.5, 0.3718], ["Si", 0.6667, 0.8333, 0.3718], ["Si", 0.5, 1.0, 0.3718], ["Si", 0.6667, 0.3333, 0.3718], ["Si", 0.8333, 0.6667, 0.3718], ["Si", 0.8333, 0.1667, 0.3718], ["C", 0.1667, 0.6667, 0.3583], ["C", 0.3333, 0.0, 0.3583], ["C", 0.1667, 0.1667, 0.3583], ["C", 0.3333, 0.5, 0.3583], ["C", 0.5, 0.8333, 0.3583], ["C", 0.5, 0.3333, 0.3583], ["C", 0.6667, 0.6667, 0.3583], ["C", 0.8333, 0.0, 0.3583], ["C", 0.6667, 0.1667, 0.3583], ["C", 0.8333, 0.5, 0.3583], ["C", 0.0, 0.8333, 0.3583], ["C", 0.0, 0.3333, 0.3583], ["H", 0.1667, 0.6667, 0.3353], ["H", 0.3333, 0.0, 0.3353], ["H", 0.1667, 0.1667, 0.3353], ["H", 0.3333, 0.5, 0.3353], ["H", 0.5, 0.8333, 0.3353], ["H", 0.5, 0.3333, 0.3353], ["H", 0.6667, 0.6667, 0.3353], ["H", 0.8333, 0.0, 0.3353], ["H", 0.6667, 0.1667, 0.3353], ["H", 0.8333, 0.5, 0.3353], ["H", 0.0, 0.8333, 0.3353], ["H", 0.0, 0.3333, 0.3353], ["Si", 0.0034, 0.5051, 0.0014], ["Si", 0.1668, 0.8383, 0.0015], ["Si", 0.995, 0.0042, 0.9991], ["Si", 0.1676, 0.3409, 0.0013], ["Si", 0.3358, 0.6778, 0.0006], ["Si", 0.3316, 0.1701, 0.9984], ["Si", 0.4992, 0.5147, 0.9993], ["Si", 0.6707, 0.8414, 0.9991], ["Si", 0.4981, 0.0038, 0.0004], ["Si", 0.6663, 0.3395, 0.001], ["Si", 0.8354, 0.6707, 0.9981], ["Si", 0.8318, 0.1676, 0.999], ["C", 0.1681, 0.6721, 0.0147], ["C", 0.3337, 0.0055, 0.0137], ["C", 0.1657, 0.1698, 0.0124], ["C", 0.3345, 0.5091, 0.0144], ["C", 0.5033, 0.8403, 0.0135], ["C", 0.4981, 0.3415, 0.0117], ["C", 0.6698, 0.6734, 0.0128], ["C", 0.8325, 0.0043, 0.014], ["C", 0.6654, 0.1711, 0.013], ["C", 0.8347, 0.5037, 0.0135], ["C", 0.9994, 0.8384, 0.0128], ["C", 0.9972, 0.3353, 0.0137], ["Si", 0.1672, 0.6673, 0.0546], ["Si", 0.3335, 0.0011, 0.0541], ["Si", 0.1663, 0.1666, 0.0535], ["Si", 0.334, 0.5019, 0.0543], ["Si", 0.5009, 0.8344, 0.054], ["Si", 0.4993, 0.3351, 0.0534], ["Si", 0.6675, 0.668, 0.0535], ["Si", 0.833, 0.0004, 0.054], ["Si", 0.6667, 0.1672, 0.0539], ["Si", 0.8336, 0.5006, 0.054], ["Si", 0.9993, 0.8342, 0.0536], ["Si", 0.9989, 0.3332, 0.0541], ["C", 0.1667, 0.5, 0.0674], ["C", 0.3333, 0.8333, 0.0674], ["C", 0.1667, 1.0, 0.0674], ["C", 0.3333, 0.3333, 0.0674], ["C", 0.5, 0.6667, 0.0674], ["C", 0.5, 0.1667, 0.0674], ["C", 0.6667, 0.5, 0.0674], ["C", 0.8333, 0.8333, 0.0674], ["C", 0.6667, 1.0, 0.0674], ["C", 0.8333, 0.3333, 0.0674], ["C", 0.0, 0.6667, 0.0674], ["C", 0.0, 0.1667, 0.0674], ["Si", 0.1667, 0.5, 0.108], ["Si", 0.3333, 0.8333, 0.108], ["Si", 0.1667, 1.0, 0.108], ["Si", 0.3333, 0.3333, 0.108], ["Si", 0.5, 0.6667, 0.108], ["Si", 0.5, 0.1667, 0.108], ["Si", 0.6667, 0.5, 0.108], ["Si", 0.8333, 0.8333, 0.108], ["Si", 0.6667, 1.0, 0.108], ["Si", 0.8333, 0.3333, 0.108], ["Si", 0.0, 0.6667, 0.108], ["Si", 0.0, 0.1667, 0.108], ["C", 0.1667, 0.6667, 0.1215], ["C", 0.3333, 0.0, 0.1215], ["C", 0.1667, 0.1667, 0.1215], ["C", 0.3333, 0.5, 0.1215], ["C", 0.5, 0.8333, 0.1215], ["C", 0.5, 0.3333, 0.1215], ["C", 0.6667, 0.6667, 0.1215], ["C", 0.8333, 0.0, 0.1215], ["C", 0.6667, 0.1667, 0.1215], ["C", 0.8333, 0.5, 0.1215], ["C", 0.0, 0.8333, 0.1215], ["C", 0.0, 0.3333, 0.1215], ["Si", 0.1667, 0.6667, 0.162], ["Si", 0.3333, 0.0, 0.162], ["Si", 0.1667, 0.1667, 0.162], ["Si", 0.3333, 0.5, 0.162], ["Si", 0.5, 0.8333, 0.162], ["Si", 0.5, 0.3333, 0.162], ["Si", 0.6667, 0.6667, 0.162], ["Si", 0.8333, 0.0, 0.162], ["Si", 0.6667, 0.1667, 0.162], ["Si", 0.8333, 0.5, 0.162], ["Si", 0.0, 0.8333, 0.162], ["Si", 0.0, 0.3333, 0.162], ["C", 1.0, 0.5, 0.1754], ["C", 0.1667, 0.8333, 0.1754], ["C", 0.0, 0.0, 0.1754], ["C", 0.1667, 0.3333, 0.1754], ["C", 0.3333, 0.6667, 0.1754], ["C", 0.3333, 0.1667, 0.1754], ["C", 0.5, 0.5, 0.1754], ["C", 0.6667, 0.8333, 0.1754], ["C", 0.5, 1.0, 0.1754], ["C", 0.6667, 0.3333, 0.1754], ["C", 0.8333, 0.6667, 0.1754], ["C", 0.8333, 0.1667, 0.1754], ["Si", 1.0, 0.5, 0.216], ["Si", 0.1667, 0.8333, 0.216], ["Si", 0.0, 0.0, 0.216], ["Si", 0.1667, 0.3333, 0.216], ["Si", 0.3333, 0.6667, 0.216], ["Si", 0.3333, 0.1667, 0.216], ["Si", 0.5, 0.5, 0.216], ["Si", 0.6667, 0.8333, 0.216], ["Si", 0.5, 1.0, 0.216], ["Si", 0.6667, 0.3333, 0.216], ["Si", 0.8333, 0.6667, 0.216], ["Si", 0.8333, 0.1667, 0.216], ["C", 0.1667, 0.6667, 0.2296], ["C", 0.3333, 0.0, 0.2296], ["C", 0.1667, 0.1667, 0.2296], ["C", 0.3333, 0.5, 0.2296], ["C", 0.5, 0.8333, 0.2296], ["C", 0.5, 0.3333, 0.2296], ["C", 0.6667, 0.6667, 0.2296], ["C", 0.8333, 0.0, 0.2296], ["C", 0.6667, 0.1667, 0.2296], ["C", 0.8333, 0.5, 0.2296], ["C", 0.0, 0.8333, 0.2296], ["C", 0.0, 0.3333, 0.2296], ["H", 0.1667, 0.6667, 0.2525], ["H", 0.3333, 0.0, 0.2525], ["H", 0.1667, 0.1667, 0.2525], ["H", 0.3333, 0.5, 0.2525], ["H", 0.5, 0.8333, 0.2525], ["H", 0.5, 0.3333, 0.2525], ["H", 0.6667, 0.6667, 0.2525], ["H", 0.8333, 0.0, 0.2525], ["H", 0.6667, 0.1667, 0.2525], ["H", 0.8333, 0.5, 0.2525], ["H", 0.0, 0.8333, 0.2525], ["H", 0.0, 0.3333, 0.2525], ["N", 0.9939, 0.5034, 0.6237], ["O", 0.843, 0.8598, 0.856], ["Si", 0.7786, 0.1112, 0.8106], ["Al", 0.92, 0.7794, 0.7118], ["Si", 0.3351, 0.5897, 0.896], ["O", 0.0026, 0.7605, 0.6812], ["O", 0.781, 0.3068, 0.7129], ["O", 0.9961, 0.5887, 0.725], ["Si", 0.4976, 0.1301, 0.8961], ["O", 0.0446, 0.8923, 0.735], ["O", 0.1271, 0.0082, 0.9069], ["O", 0.794, 0.0879, 0.7118], ["Al", 0.7144, 0.4944, 0.9424], ["O", 0.1737, 0.2391, 0.9243], ["Si", 0.7406, 0.934, 0.6938], ["O", 0.9661, 0.0029, 0.9643], ["O", 0.3443, 0.5743, 0.6699], ["O", 0.1269, 0.7403, 0.9183], ["Si", 0.6451, 0.6398, 0.705], ["O", 0.8596, 0.4889, 0.9234], ["O", 0.1029, 0.839, 0.8578], ["O", 0.5324, 0.4432, 0.8603], ["O", 0.0325, 0.5254, 0.9658], ["N", 0.1361, 0.8536, 0.6264], ["O", 0.7559, 0.4211, 0.8731], ["Si", 0.1865, 0.0294, 0.7473], ["N", 0.1132, 0.4738, 0.8272], ["Al", 0.9973, 0.1616, 0.6442], ["O", 0.4174, 0.2387, 0.9016], ["O", 0.5009, 0.2381, 0.6798], ["O", 0.5, 0.5524, 0.9643], ["Al", 0.0168, 0.3108, 0.8567], ["O", 0.6623, 0.3299, 0.9649], ["N", 0.6689, 0.8456, 0.9609], ["N", 0.6256, 0.8285, 0.6263], ["O", 0.4953, 0.6011, 0.7199], ["N", 0.9555, 0.3095, 0.6638], ["O", 0.2719, 0.9475, 0.7602], ["Si", 0.1246, 0.5568, 0.7347], ["Al", 0.6469, 0.1259, 0.7037], ["N", 0.2733, 0.8009, 0.8186], ["Al", 0.8623, 0.0222, 0.8695], ["N", 0.3487, 0.1552, 0.6259], ["O", 0.4308, 0.7047, 0.815], ["Al", 0.2709, 0.15, 0.9293], ["O", 0.8884, 0.2702, 0.7954], ["Si", 0.3731, 0.8962, 0.7429], ["N", 0.5856, 0.0381, 0.811], ["Si", 0.1982, 0.9068, 0.825], ["O", 0.5635, 0.85, 0.6896], ["Al", 0.1829, 0.7818, 0.6892], ["Si", 0.5087, 0.7006, 0.9492], ["O", 0.8257, 0.4858, 0.6676], ["Si", 0.8134, 0.3626, 0.8987], ["O", 0.2877, 0.1427, 0.7225], ["Al", 0.933, 0.2813, 0.7025], ["O", 0.8277, 0.6469, 0.6247], ["O", 0.1402, 0.6444, 0.6649], ["Si", 0.9228, 0.7879, 0.8397], ["Al", 0.9983, 0.6537, 0.9449], ["O", 0.4923, 0.0075, 0.9641], ["O", 0.8348, 0.0067, 0.7972], ["Si", 0.2062, 0.0117, 0.6467], ["N", 0.2832, 0.9728, 0.6758], ["Al", 0.1691, 0.5124, 0.6461], ["Si", 0.8283, 0.0033, 0.9467], ["Al", 0.1783, 0.5076, 0.9501], ["O", 0.5224, 0.013, 0.6218], ["Al", 0.8336, 0.4855, 0.7063], ["N", 0.7768, 0.8171, 0.7083], ["O", 0.0946, 0.4123, 0.7175], ["Si", 0.445, 0.8574, 0.8025], ["Al", 0.52, 0.1588, 0.6452], ["N", 0.2767, 0.7297, 0.7213], ["Al", 0.1759, 0.8817, 0.8948], ["O", 0.1924, 0.5339, 0.9144], ["O", 0.8255, 0.1386, 0.8447], ["N", 0.3458, 0.6931, 0.9623], ["N", 0.6622, 0.2092, 0.912], ["O", 0.1704, 0.8297, 0.9665], ["Al", 0.6595, 0.1662, 0.9497], ["N", 0.4873, 0.4782, 0.6263], ["O", 0.752, 0.5813, 0.7189], ["Si", 0.5201, 0.1463, 0.8272], ["O", 0.1396, 0.5157, 0.768], ["O", 0.1617, 0.1394, 0.6606], ["Al", 0.4097, 0.6815, 0.7016], ["N", 0.8105, 0.1447, 0.9623], ["N", 0.0565, 0.1694, 0.8681], ["N", 0.4738, 0.0386, 0.7207], ["O", 0.3264, 0.6441, 0.6217], ["O", 0.3156, 0.6574, 0.8663], ["O", 0.5188, 0.1307, 0.8618], ["Si", 0.0577, 0.1241, 0.9027], ["Al", 0.9947, 0.006, 0.7927], ["Si", 0.8577, 0.3753, 0.645], ["O", 0.3409, 0.071, 0.8213], ["O", 0.1738, 0.3659, 0.9676], ["N", 0.6317, 0.33, 0.8196], ["O", 0.1332, 0.1082, 0.7697], ["Al", 0.669, 0.5034, 0.6439], ["O", 0.6356, 0.0987, 0.665], ["Al", 0.0042, 0.6767, 0.6452], ["O", 0.9864, 0.0194, 0.6213], ["Si", 0.4798, 0.4143, 0.8932], ["Si", 0.3828, 0.105, 0.7002], ["N", 0.8712, 0.0235, 0.9108], ["Si", 0.6766, 0.4541, 0.8482], ["Si", 0.271, 0.6433, 0.8325], ["N", 0.8014, 0.6116, 0.8313], ["O", 0.4824, 0.7027, 0.9146], ["O", 0.3529, 0.4507, 0.8906], ["N", 0.0359, 0.8851, 0.8116], ["Al", 0.7787, 0.4878, 0.8023], ["O", 0.4526, 0.8546, 0.7675], ["O", 0.9308, 0.5231, 0.7861], ["Si", 0.6743, 0.0006, 0.64], ["O", 0.602, 0.4985, 0.9165], ["O", 0.3319, 0.1606, 0.9637], ["Al", 0.3181, 0.858, 0.9429], ["O", 0.8104, 0.1391, 0.6205], ["Si", 0.0224, 0.4437, 0.7947], ["Al", 0.4832, 0.6449, 0.6421], ["N", 0.8425, 0.6537, 0.9622], ["O", 0.945, 0.3516, 0.8862], ["N", 0.1628, 0.3363, 0.6259], ["O", 0.8125, 0.0066, 0.6625], ["N", 0.6808, 0.3298, 0.6274], ["N", 0.3644, 0.9752, 0.9101], ["Al", 0.3072, 0.301, 0.6396], ["O", 0.6235, 0.5927, 0.6712]]}, "structure_after_r2scan": {"lattice_angstrom": [[9.228, 5.328, 0.0], [-9.228, 5.328, 0.0], [0.0, 0.0, 46.62]], "sites_fractional": [["Si", 0.9985, 0.4988, 0.587], ["Si", 0.1607, 0.8364, 0.5903], ["Si", 0.9956, 0.9997, 0.5874], ["Si", 0.1659, 0.3316, 0.5885], ["Si", 0.3292, 0.6622, 0.5865], ["Si", 0.3372, 0.1602, 0.5884], ["Si", 0.496, 0.4917, 0.5885], ["Si", 0.659, 0.8282, 0.589], ["Si", 0.4997, 0.9955, 0.5861], ["Si", 0.6713, 0.3301, 0.5886], ["Si", 0.8325, 0.6642, 0.5885], ["Si", 0.8289, 0.1586, 0.5847], ["C", 0.1644, 0.6683, 0.5752], ["C", 0.3316, 0.9947, 0.5749], ["C", 0.1696, 0.165, 0.575], ["C", 0.3322, 0.4963, 0.5739], ["C", 0.4959, 0.8289, 0.5735], ["C", 0.502, 0.3287, 0.5753], ["C", 0.6636, 0.6623, 0.5761], ["C", 0.8272, 0.9927, 0.5732], ["C", 0.6652, 0.1643, 0.5733], ["C", 0.8318, 0.4982, 0.5742], ["C", 0.9954, 0.8315, 0.5747], ["C", 0.9978, 0.3294, 0.5744], ["Si", 0.1663, 0.6679, 0.5342], ["Si", 0.3323, 0.9985, 0.534], ["Si", 0.1679, 0.1668, 0.5342], ["Si", 0.3332, 0.4989, 0.5338], ["Si", 0.4993, 0.8325, 0.5335], ["Si", 0.5004, 0.3325, 0.5342], ["Si", 0.6662, 0.6663, 0.5345], ["Si", 0.8317, 0.9977, 0.5334], ["Si", 0.6664, 0.1669, 0.5332], ["Si", 0.8327, 0.4996, 0.5338], ["Si", 0.9989, 0.8326, 0.5342], ["Si", 0.0, 0.3327, 0.5337], ["C", 0.1667, 0.5, 0.5204], ["C", 0.3333, 0.8333, 0.5204], ["C", 0.1667, 1.0, 0.5204], ["C", 0.3333, 0.3333, 0.5204], ["C", 0.5, 0.6667, 0.5204], ["C", 0.5, 0.1667, 0.5204], ["C", 0.6667, 0.5, 0.5204], ["C", 0.8333, 0.8333, 0.5204], ["C", 0.6667, 1.0, 0.5204], ["C", 0.8333, 0.3333, 0.5204], ["C", 0.0, 0.6667, 0.5204], ["C", 0.0, 0.1667, 0.5204], ["Si", 0.1667, 0.5, 0.4798], ["Si", 0.3333, 0.8333, 0.4798], ["Si", 0.1667, 1.0, 0.4798], ["Si", 0.3333, 0.3333, 0.4798], ["Si", 0.5, 0.6667, 0.4798], ["Si", 0.5, 0.1667, 0.4798], ["Si", 0.6667, 0.5, 0.4798], ["Si", 0.8333, 0.8333, 0.4798], ["Si", 0.6667, 1.0, 0.4798], ["Si", 0.8333, 0.3333, 0.4798], ["Si", 0.0, 0.6667, 0.4798], ["Si", 0.0, 0.1667, 0.4798], ["C", 0.1667, 0.6667, 0.4663], ["C", 0.3333, 0.0, 0.4663], ["C", 0.1667, 0.1667, 0.4663], ["C", 0.3333, 0.5, 0.4663], ["C", 0.5, 0.8333, 0.4663], ["C", 0.5, 0.3333, 0.4663], ["C", 0.6667, 0.6667, 0.4663], ["C", 0.8333, 0.0, 0.4663], ["C", 0.6667, 0.1667, 0.4663], ["C", 0.8333, 0.5, 0.4663], ["C", 0.0, 0.8333, 0.4663], ["C", 0.0, 0.3333, 0.4663], ["Si", 0.1667, 0.6667, 0.4258], ["Si", 0.3333, 0.0, 0.4258], ["Si", 0.1667, 0.1667, 0.4258], ["Si", 0.3333, 0.5, 0.4258], ["Si", 0.5, 0.8333, 0.4258], ["Si", 0.5, 0.3333, 0.4258], ["Si", 0.6667, 0.6667, 0.4258], ["Si", 0.8333, 0.0, 0.4258], ["Si", 0.6667, 0.1667, 0.4258], ["Si", 0.8333, 0.5, 0.4258], ["Si", 0.0, 0.8333, 0.4258], ["Si", 0.0, 0.3333, 0.4258], ["C", 1.0, 0.5, 0.4124], ["C", 0.1667, 0.8333, 0.4124], ["C", 0.0, 0.0, 0.4124], ["C", 0.1667, 0.3333, 0.4124], ["C", 0.3333, 0.6667, 0.4124], ["C", 0.3333, 0.1667, 0.4124], ["C", 0.5, 0.5, 0.4124], ["C", 0.6667, 0.8333, 0.4124], ["C", 0.5, 1.0, 0.4124], ["C", 0.6667, 0.3333, 0.4124], ["C", 0.8333, 0.6667, 0.4124], ["C", 0.8333, 0.1667, 0.4124], ["Si", 1.0, 0.5, 0.3718], ["Si", 0.1667, 0.8333, 0.3718], ["Si", 0.0, 0.0, 0.3718], ["Si", 0.1667, 0.3333, 0.3718], ["Si", 0.3333, 0.6667, 0.3718], ["Si", 0.3333, 0.1667, 0.3718], ["Si", 0.5, 0.5, 0.3718], ["Si", 0.6667, 0.8333, 0.3718], ["Si", 0.5, 1.0, 0.3718], ["Si", 0.6667, 0.3333, 0.3718], ["Si", 0.8333, 0.6667, 0.3718], ["Si", 0.8333, 0.1667, 0.3718], ["C", 0.1667, 0.6667, 0.3583], ["C", 0.3333, 0.0, 0.3583], ["C", 0.1667, 0.1667, 0.3583], ["C", 0.3333, 0.5, 0.3583], ["C", 0.5, 0.8333, 0.3583], ["C", 0.5, 0.3333, 0.3583], ["C", 0.6667, 0.6667, 0.3583], ["C", 0.8333, 0.0, 0.3583], ["C", 0.6667, 0.1667, 0.3583], ["C", 0.8333, 0.5, 0.3583], ["C", 0.0, 0.8333, 0.3583], ["C", 0.0, 0.3333, 0.3583], ["H", 0.1667, 0.6667, 0.3353], ["H", 0.3333, 0.0, 0.3353], ["H", 0.1667, 0.1667, 0.3353], ["H", 0.3333, 0.5, 0.3353], ["H", 0.5, 0.8333, 0.3353], ["H", 0.5, 0.3333, 0.3353], ["H", 0.6667, 0.6667, 0.3353], ["H", 0.8333, 0.0, 0.3353], ["H", 0.6667, 0.1667, 0.3353], ["H", 0.8333, 0.5, 0.3353], ["H", 0.0, 0.8333, 0.3353], ["H", 0.0, 0.3333, 0.3353], ["Si", 0.0053, 0.5026, 0.0016], ["Si", 0.168, 0.8363, 0.0017], ["Si", 0.9973, 0.0018, 0.9995], ["Si", 0.1688, 0.3376, 0.0009], ["Si", 0.3372, 0.6748, 0.0009], ["Si", 0.3339, 0.1671, 0.9981], ["Si", 0.5006, 0.5111, 0.9996], ["Si", 0.6723, 0.8386, 0.9992], ["Si", 0.4993, 0.0012, 0.0009], ["Si", 0.668, 0.3367, 0.001], ["Si", 0.8371, 0.6675, 0.9978], ["Si", 0.8344, 0.165, 0.9992], ["C", 0.1695, 0.6703, 0.0147], ["C", 0.3349, 0.003, 0.0138], ["C", 0.1679, 0.1679, 0.0122], ["C", 0.3352, 0.5059, 0.0142], ["C", 0.5046, 0.8379, 0.0136], ["C", 0.4999, 0.339, 0.0115], ["C", 0.6713, 0.6708, 0.0127], ["C", 0.8342, 0.0018, 0.0143], ["C", 0.6671, 0.1689, 0.0131], ["C", 0.8361, 0.5012, 0.0134], ["C", 0.0005, 0.836, 0.0128], ["C", 0.9991, 0.3332, 0.0137], ["Si", 0.1674, 0.667, 0.0546], ["Si", 0.3335, 0.0006, 0.0541], ["Si", 0.1668, 0.1664, 0.0533], ["Si", 0.3339, 0.5013, 0.0542], ["Si", 0.501, 0.8339, 0.0541], ["Si", 0.4995, 0.3346, 0.0533], ["Si", 0.668, 0.6676, 0.0534], ["Si", 0.8331, 0.9999, 0.0541], ["Si", 0.667, 0.1669, 0.0539], ["Si", 0.8338, 0.5001, 0.0539], ["Si", 0.9994, 0.8336, 0.0535], ["Si", 0.9991, 0.3327, 0.054], ["C", 0.1667, 0.5, 0.0674], ["C", 0.3333, 0.8333, 0.0674], ["C", 0.1667, 1.0, 0.0674], ["C", 0.3333, 0.3333, 0.0674], ["C", 0.5, 0.6667, 0.0674], ["C", 0.5, 0.1667, 0.0674], ["C", 0.6667, 0.5, 0.0674], ["C", 0.8333, 0.8333, 0.0674], ["C", 0.6667, 1.0, 0.0674], ["C", 0.8333, 0.3333, 0.0674], ["C", 0.0, 0.6667, 0.0674], ["C", 0.0, 0.1667, 0.0674], ["Si", 0.1667, 0.5, 0.108], ["Si", 0.3333, 0.8333, 0.108], ["Si", 0.1667, 1.0, 0.108], ["Si", 0.3333, 0.3333, 0.108], ["Si", 0.5, 0.6667, 0.108], ["Si", 0.5, 0.1667, 0.108], ["Si", 0.6667, 0.5, 0.108], ["Si", 0.8333, 0.8333, 0.108], ["Si", 0.6667, 1.0, 0.108], ["Si", 0.8333, 0.3333, 0.108], ["Si", 0.0, 0.6667, 0.108], ["Si", 0.0, 0.1667, 0.108], ["C", 0.1667, 0.6667, 0.1215], ["C", 0.3333, 0.0, 0.1215], ["C", 0.1667, 0.1667, 0.1215], ["C", 0.3333, 0.5, 0.1215], ["C", 0.5, 0.8333, 0.1215], ["C", 0.5, 0.3333, 0.1215], ["C", 0.6667, 0.6667, 0.1215], ["C", 0.8333, 0.0, 0.1215], ["C", 0.6667, 0.1667, 0.1215], ["C", 0.8333, 0.5, 0.1215], ["C", 0.0, 0.8333, 0.1215], ["C", 0.0, 0.3333, 0.1215], ["Si", 0.1667, 0.6667, 0.162], ["Si", 0.3333, 0.0, 0.162], ["Si", 0.1667, 0.1667, 0.162], ["Si", 0.3333, 0.5, 0.162], ["Si", 0.5, 0.8333, 0.162], ["Si", 0.5, 0.3333, 0.162], ["Si", 0.6667, 0.6667, 0.162], ["Si", 0.8333, 0.0, 0.162], ["Si", 0.6667, 0.1667, 0.162], ["Si", 0.8333, 0.5, 0.162], ["Si", 0.0, 0.8333, 0.162], ["Si", 0.0, 0.3333, 0.162], ["C", 1.0, 0.5, 0.1754], ["C", 0.1667, 0.8333, 0.1754], ["C", 0.0, 0.0, 0.1754], ["C", 0.1667, 0.3333, 0.1754], ["C", 0.3333, 0.6667, 0.1754], ["C", 0.3333, 0.1667, 0.1754], ["C", 0.5, 0.5, 0.1754], ["C", 0.6667, 0.8333, 0.1754], ["C", 0.5, 1.0, 0.1754], ["C", 0.6667, 0.3333, 0.1754], ["C", 0.8333, 0.6667, 0.1754], ["C", 0.8333, 0.1667, 0.1754], ["Si", 1.0, 0.5, 0.216], ["Si", 0.1667, 0.8333, 0.216], ["Si", 0.0, 0.0, 0.216], ["Si", 0.1667, 0.3333, 0.216], ["Si", 0.3333, 0.6667, 0.216], ["Si", 0.3333, 0.1667, 0.216], ["Si", 0.5, 0.5, 0.216], ["Si", 0.6667, 0.8333, 0.216], ["Si", 0.5, 1.0, 0.216], ["Si", 0.6667, 0.3333, 0.216], ["Si", 0.8333, 0.6667, 0.216], ["Si", 0.8333, 0.1667, 0.216], ["C", 0.1667, 0.6667, 0.2296], ["C", 0.3333, 0.0, 0.2296], ["C", 0.1667, 0.1667, 0.2296], ["C", 0.3333, 0.5, 0.2296], ["C", 0.5, 0.8333, 0.2296], ["C", 0.5, 0.3333, 0.2296], ["C", 0.6667, 0.6667, 0.2296], ["C", 0.8333, 0.0, 0.2296], ["C", 0.6667, 0.1667, 0.2296], ["C", 0.8333, 0.5, 0.2296], ["C", 0.0, 0.8333, 0.2296], ["C", 0.0, 0.3333, 0.2296], ["H", 0.1667, 0.6667, 0.2525], ["H", 0.3333, 0.0, 0.2525], ["H", 0.1667, 0.1667, 0.2525], ["H", 0.3333, 0.5, 0.2525], ["H", 0.5, 0.8333, 0.2525], ["H", 0.5, 0.3333, 0.2525], ["H", 0.6667, 0.6667, 0.2525], ["H", 0.8333, 0.0, 0.2525], ["H", 0.6667, 0.1667, 0.2525], ["H", 0.8333, 0.5, 0.2525], ["H", 0.0, 0.8333, 0.2525], ["H", 0.0, 0.3333, 0.2525], ["N", 0.9996, 0.5036, 0.6236], ["O", 0.8611, 0.8492, 0.8566], ["Si", 0.7938, 0.0962, 0.8104], ["Al", 0.9295, 0.7856, 0.7136], ["Si", 0.3402, 0.5776, 0.8961], ["O", 0.0082, 0.7541, 0.6836], ["O", 0.7924, 0.3125, 0.7123], ["O", 0.0142, 0.5865, 0.7256], ["Si", 0.5082, 0.1229, 0.8959], ["O", 0.0436, 0.8984, 0.7386], ["O", 0.1275, 0.9912, 0.9069], ["O", 0.7945, 0.0861, 0.7108], ["Al", 0.7205, 0.4881, 0.9418], ["O", 0.1934, 0.2261, 0.9251], ["Si", 0.7433, 0.9314, 0.6932], ["O", 0.9684, 0.9972, 0.9648], ["O", 0.3486, 0.5658, 0.6693], ["O", 0.138, 0.7316, 0.9189], ["Si", 0.6571, 0.6361, 0.7059], ["O", 0.8668, 0.4826, 0.9229], ["O", 0.1174, 0.8253, 0.8579], ["O", 0.541, 0.442, 0.8589], ["O", 0.037, 0.5227, 0.9659], ["N", 0.1401, 0.8523, 0.627], ["O", 0.7464, 0.4039, 0.8747], ["Si", 0.2002, 0.0235, 0.7493], ["N", 0.1291, 0.4599, 0.827], ["Al", 0.0008, 0.1594, 0.644], ["O", 0.4286, 0.2309, 0.8991], ["O", 0.5188, 0.2214, 0.6824], ["O", 0.5014, 0.5482, 0.9645], ["Al", 0.0286, 0.2995, 0.8568], ["O", 0.6671, 0.3257, 0.9648], ["N", 0.6714, 0.8416, 0.9608], ["N", 0.6294, 0.8265, 0.6258], ["O", 0.5061, 0.5969, 0.7204], ["N", 0.9616, 0.3087, 0.6634], ["O", 0.2755, 0.9271, 0.7592], ["Si", 0.1383, 0.5473, 0.7349], ["Al", 0.651, 0.1361, 0.7022], ["N", 0.2872, 0.7872, 0.8185], ["Al", 0.8776, 0.0117, 0.87], ["N", 0.3563, 0.1552, 0.6269], ["O", 0.4453, 0.6919, 0.8152], ["Al", 0.2853, 0.129, 0.9282], ["O", 0.9047, 0.2557, 0.7952], ["Si", 0.3849, 0.8829, 0.7429], ["N", 0.6006, 0.0245, 0.811], ["Si", 0.212, 0.8929, 0.825], ["O", 0.5677, 0.8384, 0.6874], ["Al", 0.1873, 0.7714, 0.6906], ["Si", 0.512, 0.6956, 0.9494], ["O", 0.8393, 0.4889, 0.6674], ["Si", 0.8192, 0.3534, 0.8988], ["O", 0.3003, 0.1351, 0.7241], ["Al", 0.9376, 0.2773, 0.7021], ["O", 0.8324, 0.647, 0.6247], ["O", 0.1454, 0.6401, 0.6652], ["Si", 0.9377, 0.7749, 0.84], ["Al", 0.004, 0.6505, 0.9452], ["O", 0.4956, 0.0027, 0.9646], ["O", 0.8497, 0.9915, 0.7967], ["Si", 0.2123, 0.0095, 0.6475], ["N", 0.2828, 0.9647, 0.6771], ["Al", 0.1706, 0.5073, 0.6458], ["Si", 0.8335, 0.9991, 0.9469], ["Al", 0.1821, 0.5045, 0.9501], ["O", 0.5252, 0.011, 0.6216], ["Al", 0.852, 0.4948, 0.7062], ["N", 0.7833, 0.8165, 0.7077], ["O", 0.1019, 0.4014, 0.7174], ["Si", 0.459, 0.8441, 0.8027], ["Al", 0.529, 0.1567, 0.645], ["N", 0.2895, 0.7191, 0.7212], ["Al", 0.1825, 0.8709, 0.895], ["O", 0.1962, 0.5187, 0.9141], ["O", 0.8397, 0.1237, 0.8444], ["N", 0.349, 0.6896, 0.9622], ["N", 0.6703, 0.1986, 0.9125], ["O", 0.1723, 0.826, 0.9666], ["Al", 0.6631, 0.1604, 0.9505], ["N", 0.4923, 0.4803, 0.6264], ["O", 0.77, 0.5875, 0.721], ["Si", 0.5342, 0.1315, 0.8275], ["O", 0.1562, 0.5039, 0.7678], ["O", 0.1674, 0.1379, 0.6608], ["Al", 0.4193, 0.6722, 0.7009], ["N", 0.8141, 0.1393, 0.9626], ["N", 0.0693, 0.1621, 0.8694], ["N", 0.4834, 0.0264, 0.721], ["O", 0.3266, 0.6437, 0.6216], ["O", 0.3253, 0.649, 0.8665], ["O", 0.5297, 0.1081, 0.862], ["Si", 0.0701, 0.1169, 0.904], ["Al", 0.0112, 0.993, 0.7928], ["Si", 0.8648, 0.3755, 0.6449], ["O", 0.3554, 0.0563, 0.8211], ["O", 0.1727, 0.3603, 0.9672], ["N", 0.6434, 0.3161, 0.8202], ["O", 0.164, 0.1072, 0.7737], ["Al", 0.6756, 0.5034, 0.6436], ["O", 0.6427, 0.0937, 0.6643], ["Al", 0.009, 0.6741, 0.646], ["O", 0.99, 0.0188, 0.6212], ["Si", 0.4875, 0.4065, 0.892], ["Si", 0.3888, 0.0907, 0.7016], ["N", 0.8818, 0.0199, 0.9113], ["Si", 0.683, 0.4435, 0.848], ["Si", 0.2849, 0.6305, 0.8325], ["N", 0.8172, 0.5976, 0.8316], ["O", 0.4851, 0.6925, 0.9148], ["O", 0.3587, 0.4404, 0.8897], ["N", 0.0497, 0.8697, 0.8117], ["Al", 0.7956, 0.4709, 0.8034], ["O", 0.4639, 0.8418, 0.7676], ["O", 0.9462, 0.5079, 0.7863], ["Si", 0.6807, 0.9974, 0.6397], ["O", 0.605, 0.4892, 0.9162], ["O", 0.3398, 0.1537, 0.9637], ["Al", 0.3226, 0.8527, 0.9441], ["O", 0.8142, 0.1373, 0.6203], ["Si", 0.0391, 0.4294, 0.7946], ["Al", 0.4812, 0.6462, 0.6407], ["N", 0.8459, 0.6478, 0.9619], ["O", 0.949, 0.3467, 0.8839], ["N", 0.1668, 0.3348, 0.6258], ["O", 0.8188, 0.0036, 0.6621], ["N", 0.6863, 0.3302, 0.6276], ["N", 0.3682, 0.9775, 0.912], ["Al", 0.3118, 0.3017, 0.6397], ["O", 0.6332, 0.5753, 0.6734]]}, "definitions": "The barrier for holes is the channel's valence edge less the insulator's, and that for electrons is the insulator's conduction edge less the channel's. By our own rule, the glass's valence edge passes over one filled level for every 20 anions, which in oxides usually puts it 0.2 to 0.7 eV under the highest, and with nitrogen can put it further. Its conduction edge passes over up to as many empty levels that are spread over fewer than ten atoms.", "run_times": ["r²SCAN and HSE06 on the channel's crystal (8 atoms): 8 s on 16 vCPUs (Intel Xeon).", "melt, quench and vibrations of the glass with PET-MAD, 6 runs (126 atoms): 1,967 to 2,327 s each on 4 vCPUs (Intel Xeon).", "r²SCAN relaxation of the glass in the DFT code, 6 runs (126 atoms): 115 to 253 s each on 16 vCPUs (AMD EPYC, Intel Xeon).", "levels of the glass in the DFT code, once with HSE06 and twice with dielectric-dependent PBE0, 6 runs (126 atoms): 173 to 290 s each on 16 vCPUs (AMD EPYC, Intel Xeon).", "melt and quench of the insulator on the channel with PET-MAD, 10 runs (299 atoms): 778 to 2,802 s each on 16 vCPUs (AMD EPYC, Intel Xeon).", "r²SCAN relaxation of the stack in the DFT code, 10 runs (395 atoms): 157 to 637 s each on 16 vCPUs (AMD EPYC, Intel Xeon)."]}